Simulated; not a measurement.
{"formula": "NiCoGeO4", "space_group": "Imma", "property": "infrared spectrum", "method": {"name": "r²SCAN+U (U = 2.4 eV on Ni and 2.3 eV on Co), from the harmonic vibrations at Γ and the Born charges, with those charges from Berry phases, and with the electronic permittivity in HSE06", "program": "dft", "known_error": "In our tests of r²SCAN on 200 measured infrared and Raman lines of 41 crystals, half of the frequencies were within 1.6% and nine in ten within 7%, soft ones worst, but no intensity was compared with a measurement; none of those tests was on a magnet."}, "notes": ["In our tests HSE06's electronic permittivity was 5% below the measured one in MnO, and 7 to 25% below PBEsol+U's in four oxides.", "By symmetry, the optical modes are 5Ag + 2B1g + 4B2g + 4B3g, seen in Raman spectra alone; 8B1u + 6B2u + 6B3u, seen in infrared spectra alone; and 4Au, seen in neither.", "Only a few kinds of bond are examined in naming a mode's motion, so it may also stretch others.", "The magnetic order has less symmetry than the atoms, and the modes are averaged over its domains, so any splitting that it causes is left out.", "The lines are at their harmonic, transverse frequencies. Stability away from Γ wasn't calculated. Intensities are areas, averaged over directions and for a mole of the formula as it's written. A relative one has the largest as 100, and is null where symmetry forbids the line. Brackets give the direction of the field that is absorbed. Only the main shares of the kinetic energy are given.", "The remaining notes are on the crystal's structure and ground state.", "In our tests on oxides, the gap in r²SCAN with a U missed measured ones by 0.5 eV on average, and was about as often too wide as too narrow.", "r²SCAN+U can choose the wrong magnetic order, or give one to a crystal that really has none."], "caution": "Some of these results are doubtful; see the notes after them.", "structure": {"cell": {"a": 5.845, "b": 5.883, "c": 8.277}, "sites": [["Ni", "4a", 0, 0, 0], ["Co", "4c", 0.25, 0.25, 0.25], ["Ge", "4e", 0, 0.25, 0.6263], ["O", "8h", 0, 0.0034, 0.7503], ["O", "8i", 0.2505, 0.25, 0.9978]], "relaxed_in": "r²SCAN+U (U = 2.4 eV on Ni and 2.3 eV on Co)", "starting_structure": "a calculated one from the Alexandria database"}, "values": {"infrared_active_lines": 20, "strongest_line_cm-1": 658, "its_intensity_km_per_mol": 670, "total_intensity_km_per_mol": 4086, "highest_polar_longitudinal_frequency_cm-1": 770, "lines": [{"frequency_cm-1": 156, "symmetry": "Au", "relative_intensity": null, "raman_active": false, "kinetic_energy": "Co 54%, Ni 38%"}, {"frequency_cm-1": 156, "symmetry": "B3u (∥ a)", "relative_intensity": 0, "raman_active": false, "kinetic_energy": "Co 72%, Ni 21%"}, {"frequency_cm-1": 160, "symmetry": "B2u (∥ b)", "relative_intensity": 0, "raman_active": false, "kinetic_energy": "Ni 66%, Co 26%"}, {"frequency_cm-1": 186, "symmetry": "B3u (∥ a)", "relative_intensity": 2, "raman_active": false, "kinetic_energy": "Co 61%, Ge 22%"}, {"frequency_cm-1": 188, "symmetry": "B1u (∥ c)", "relative_intensity": 2, "raman_active": false, "kinetic_energy": "Co 37%, Ni 29%, Ge 22%"}, {"frequency_cm-1": 190, "symmetry": "B2u (∥ b)", "relative_intensity": 3, "raman_active": false, "kinetic_energy": "Ni 63%, Ge 22%"}, {"frequency_cm-1": 205, "symmetry": "B2g", "relative_intensity": null, "raman_active": true, "kinetic_energy": "Ge 75%, O 25%", "motion": "shifts GeO₄ groups"}, {"frequency_cm-1": 206, "symmetry": "Ag", "relative_intensity": null, "raman_active": true, "kinetic_energy": "Ge 75%, O 25%", "motion": "shifts GeO₄ groups"}, {"frequency_cm-1": 208, "symmetry": "B3g", "relative_intensity": null, "raman_active": true, "kinetic_energy": "Ge 75%, O 25%", "motion": "shifts GeO₄ groups"}, {"frequency_cm-1": 218, "symmetry": "Au", "relative_intensity": null, "raman_active": false, "kinetic_energy": "Ni 58%, Co 41%"}, {"frequency_cm-1": 221, "symmetry": "B1u (∥ c)", "relative_intensity": 0, "raman_active": false, "kinetic_energy": "Co 53%, Ni 45%"}, {"frequency_cm-1": 298, "symmetry": "B2g", "relative_intensity": null, "raman_active": true, "kinetic_energy": "O 100%", "motion": "turns GeO₄ groups"}, {"frequency_cm-1": 309, "symmetry": "B1g", "relative_intensity": null, "raman_active": true, "kinetic_energy": "O 100%", "motion": "turns GeO₄ groups"}, {"frequency_cm-1": 315, "symmetry": "B2u (∥ b)", "relative_intensity": 32, "raman_active": false, "kinetic_energy": "Co 44%, Ge 22%, Ni 18%"}, {"frequency_cm-1": 316, "symmetry": "B3u (∥ a)", "relative_intensity": 26, "raman_active": false, "kinetic_energy": "Ni 49%, Ge 22%"}, {"frequency_cm-1": 316, "symmetry": "B1u (∥ c)", "relative_intensity": 22, "raman_active": false, "kinetic_energy": "Ni 43%, Co 32%"}, {"frequency_cm-1": 317, "symmetry": "B3g", "relative_intensity": null, "raman_active": true, "kinetic_energy": "O 100%", "motion": "turns GeO₄ groups"}, {"frequency_cm-1": 321, "symmetry": "B1u (∥ c)", "relative_intensity": 6, "raman_active": false, "kinetic_energy": "Ni 46%, Co 42%"}, {"frequency_cm-1": 329, "symmetry": "Ag", "relative_intensity": null, "raman_active": true, "kinetic_energy": "O 100%", "motion": "bends GeO₄ groups"}, {"frequency_cm-1": 333, "symmetry": "B1g", "relative_intensity": null, "raman_active": true, "kinetic_energy": "O 100%", "motion": "bends GeO₄ groups"}, {"frequency_cm-1": 395, "symmetry": "Au", "relative_intensity": null, "raman_active": false, "kinetic_energy": "O 92%", "motion": "turns GeO₄ groups"}, {"frequency_cm-1": 400, "symmetry": "B2u (∥ b)", "relative_intensity": 0, "raman_active": false, "kinetic_energy": "O 91%", "motion": "turns GeO₄ groups"}, {"frequency_cm-1": 400, "symmetry": "B3u (∥ a)", "relative_intensity": 6, "raman_active": false, "kinetic_energy": "O 91%", "motion": "turns GeO₄ groups"}, {"frequency_cm-1": 407, "symmetry": "B3u (∥ a)", "relative_intensity": 70, "raman_active": false, "kinetic_energy": "O 66%, Co 22%", "motion": "bends GeO₄ groups"}, {"frequency_cm-1": 410, "symmetry": "B1u (∥ c)", "relative_intensity": 74, "raman_active": false, "kinetic_energy": "O 63%", "motion": "bends GeO₄ groups"}, {"frequency_cm-1": 413, "symmetry": "B2u (∥ b)", "relative_intensity": 68, "raman_active": false, "kinetic_energy": "O 62%, Ni 23%", "motion": "bends GeO₄ groups"}, {"frequency_cm-1": 484, "symmetry": "Au", "relative_intensity": null, "raman_active": false, "kinetic_energy": "O 98%", "motion": "bends GeO₄ groups"}, {"frequency_cm-1": 484, "symmetry": "B1u (∥ c)", "relative_intensity": 0, "raman_active": false, "kinetic_energy": "O 98%", "motion": "bends GeO₄ groups"}, {"frequency_cm-1": 492, "symmetry": "B3g", "relative_intensity": null, "raman_active": true, "kinetic_energy": "O 89%", "motion": "bends GeO₄ groups"}, {"frequency_cm-1": 492, "symmetry": "Ag", "relative_intensity": null, "raman_active": true, "kinetic_energy": "O 89%", "motion": "bends GeO₄ groups"}, {"frequency_cm-1": 493, "symmetry": "B2g", "relative_intensity": null, "raman_active": true, "kinetic_energy": "O 89%", "motion": "bends GeO₄ groups"}, {"frequency_cm-1": 645, "symmetry": "B3u (∥ a)", "relative_intensity": 99, "raman_active": false, "kinetic_energy": "O 85%", "motion": "stretches Ge–O antisymmetrically"}, {"frequency_cm-1": 649, "symmetry": "B2g", "relative_intensity": null, "raman_active": true, "kinetic_energy": "O 86%", "motion": "stretches Ge–O antisymmetrically"}, {"frequency_cm-1": 652, "symmetry": "B1u (∥ c)", "relative_intensity": 97, "raman_active": false, "kinetic_energy": "O 85%", "motion": "stretches Ge–O antisymmetrically"}, {"frequency_cm-1": 654, "symmetry": "Ag", "relative_intensity": null, "raman_active": true, "kinetic_energy": "O 86%", "motion": "stretches Ge–O antisymmetrically"}, {"frequency_cm-1": 658, "symmetry": "B2u (∥ b)", "relative_intensity": 100, "raman_active": false, "kinetic_energy": "O 85%", "motion": "stretches Ge–O antisymmetrically"}, {"frequency_cm-1": 661, "symmetry": "B3g", "relative_intensity": null, "raman_active": true, "kinetic_energy": "O 86%", "motion": "stretches Ge–O antisymmetrically"}, {"frequency_cm-1": 725, "symmetry": "B1u (∥ c)", "relative_intensity": 0, "raman_active": false, "kinetic_energy": "O 99%", "motion": "stretches Ge–O symmetrically"}, {"frequency_cm-1": 749, "symmetry": "Ag", "relative_intensity": null, "raman_active": true, "kinetic_energy": "O 100%", "motion": "stretches Ge–O symmetrically"}]}, "ground_state": {"method": "r²SCAN+U", "program": "dft", "energy_above_hull_meV_per_atom": 19, "magnetic_order": "antiferromagnetic"}, "notes_on_the_results": {"notes": ["The second strongest line, at 645 cm⁻¹, is 99% as strong as the strongest, so a small error could make them change places.", "The Born charges, as means over directions and each element's atoms, are 2.13 for Ni, 2.25 for Co, 3.58 for Ge and −1.99 for O. A line's dipole needn't follow from the mean Born charges, since their principal values run from −2.72 to −1.62 for O.", "The remaining notes are on the crystal's structure and ground state.", "The crystal lies 19 meV per atom above another structure of this formula, one built by analogy with a form of ZnNiGeO₄, in space group P4_122."]}, "run_times": {"this_property": ["r²SCAN+U finite-difference Γ-point phonons with their ground state (28 atoms, 60 k-points, spin-polarised): 61 min on 16 vCPUs (Intel Xeon).", "r²SCAN+U single point with Berry-phase polarisation, 51 runs (28 atoms, 100 k-points, spin-polarised): 23 s to 3.1 min each on 16 vCPUs, summing to 72 min.", "HSE06 single point (28 atoms, 18 k-points, spin-polarised): 5.2 min on 16 vCPUs (AMD EPYC).", "HSE06 DFPT permittivity and Born charges with their ground state (28 atoms, 18 k-points, further k-points of its own for the field's response, spin-polarised): 8.3 min on 32 vCPUs (Intel Xeon).", "Together these used 41 vCPU-hours."]}}